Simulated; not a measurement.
{"formula": "ZnMnHfS4", "space_group": "Imma", "property": "orbital make-up of the electronic states", "method": {"name": "r²SCAN, with Löwdin's projections of the states", "program": "our DFT code", "known_error": "In our tests on 61 crystals, our DFT code and VASP agreed within 0.05 eV on a centre and 1 point on a share nine times in ten, but another choice of orbitals often changes a share by 10 to 60% of itself, and typically moves a centre by 0.1 eV, or by 0.3 for an early metal's d and 0.7 for a metal's p."}, "notes": ["Our DFT code projects the states on free atoms' orbitals, made orthogonal by Löwdin's method, and our own script averages over energy, so counts and shares are approximate.", "A shell's centre is the mean energy of the middle 80% of its filled states, over all its element's atoms, and its marks are the means around their 10% and 90% points. Its count includes its share of the bonds, so a formally empty shell has one too.", "In our tests against measurement (in arXiv:1505.05245 and arXiv:2007.11150), r²SCAN put the d states of Zn and Cd 1.6 to 3.2 eV too high.", "Energies are from the Fermi level, and states are counted down to −12 eV, or −17 for Zn 3d, Hf 5d and S 3p. A shell may have gaps between its marks, so its centre is a mean and needn't be a level. Weight in a distant band can pull a mark far out, and the centre too.", "Densities of states are of both spins, and are converged to about 5%, except beside narrow peaks and in dips. Those at the Fermi level are averaged over about 0.1 eV, so beside a steep edge they take in its tail.", "The rest of the states lies in shells that aren't named, such as most elements' outer s, or in no orbital, as between the atoms. Most metals' empty p shells aren't projected on, so their neighbours' counts and shares take in part of that weight.", "These states are calculated without spin–orbit coupling, which would split Hf 5d.", "The remaining notes are on the crystal's structure and ground state.", "r²SCAN can give a metal moments that are too large, or that the real one lacks, and can choose the wrong order."], "caution": "The crystal's structure or ground state is in some doubt; see the notes after the results.", "structure": {"cell": {"a": 7.293, "b": 7.392, "c": 10.516}, "sites": [["Zn", "4e", 0, 0.25, 0.6421], ["Mn", "4c", 0.25, 0.25, 0.25], ["Hf", "4a", 0, 0, 0], ["S", "8h", 0, 0.0134, 0.2403], ["S", "8i", 0.2425, 0.25, 0.9998]], "relaxed_in": "r²SCAN", "starting_structure": "a calculated one from the Alexandria database"}, "values": {"filled_shells": {"Zn 3d": {"electrons_per_atom": 10.0, "centre_eV": -7.39, "lower_mark_eV": -7.5, "upper_mark_eV": -6.7}, "Mn 3d": {"electrons_per_atom": 5.3, "centre_eV": -2.98, "lower_mark_eV": -4.5, "upper_mark_eV": -0.9}, "Hf 5d": {"electrons_per_atom": 2.5, "centre_eV": null, "lower_mark_eV": null, "upper_mark_eV": -2.3}, "S 3p": {"electrons_per_atom": 4.9, "centre_eV": -3.54, "lower_mark_eV": -5.8, "upper_mark_eV": -1.6}}, "states_at_the_fermi_level_per_eV_per_atom": 0.04, "mean_states_per_eV_per_atom_in_ranges_from_the_fermi_level": {"−1.5 to 0 eV": 0.23, "−0.3 to 0 eV": 0.1, "0 to 0.3 eV": 0.026, "0 to 1.5 eV": 0.15}, "shares_at_the_fermi_level_percent": {"S 3p": 43, "Mn 3d": 25, "Hf 5d": 23, "the rest": 9}, "states_at_the_fermi_level_per_eV_per_atom_of_its_element": {"Zn 3d": 0.001, "Mn 3d": 0.072, "Hf 5d": 0.064, "S 3p": 0.03}}, "ground_state": {"method": "r²SCAN", "program": "our DFT code", "energy_above_hull_meV_per_atom": 51, "magnetic_order": "antiferromagnetic"}, "notes_on_the_results": {"notes": ["Part of Hf 5d lies far down, among the s bands, which pull its lower mark down to −12.9 eV, and can pull its centre too, which comes out at −4.97 eV, so neither is given as a value.", "Within 1.5 eV of the Fermi level the density of states, per eV and atom and averaged over about 0.1 eV, is highest (0.56) at −0.65 eV. It stays above half of that from −0.83 to −0.33 eV. Within 1.5 eV of the Fermi level it is lowest (0.008) at −1.05 eV.", "The remaining notes are on the crystal's structure and ground state.", "The ground state's bands, in r²SCAN, touch or overlap only slightly, and that functional can close a real gap."]}, "run_times": {"this_property": ["Our DFT code, r²SCAN single point with density of states (28 atoms, 100 k-points, 567-point k-mesh for the density of states, spin-polarised): 2.3 min on 16 vCPUs (AMD EPYC)."]}}